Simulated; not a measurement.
{"formula": "KAgZrSe3", "space_group": "Cmcm", "property": "spin–orbit splittings at the band edges", "method": {"name": "r²SCAN with spin–orbit coupling", "program": "dft", "known_error": "In our tests on 11 semiconductors with no atom heavier than tellurium, r²SCAN's split-off energies were typically 5% under the measured ones (in Carrier and Wei, arXiv:cond-mat/0403409), while its gaps are usually too narrow, and its spin splittings have had only one test against measurement (Sakano et al., arXiv:1205.3005)."}, "notes": ["The bands, and so the gap, were made self-consistent with spin–orbit coupling, with no atom moved.", "The crystal has an inversion, which with time reversal keeps every level twofold, so no band's spins are split.", "The remaining notes are on the crystal's structure and ground state.", "r²SCAN+rVV10 puts Cu's and Ag's filled d levels too high, so such a compound's gap is typically 0.6 to 1.1 eV too narrow, and can close."], "caution": "The crystal's structure or ground state is in some doubt; see the notes after the results.", "structure": {"cell": {"a": 3.96, "b": 14.469, "c": 10.455}, "sites": [["K", "4c", 0, 0.2508, 0.25], ["Ag", "4c", 0, 0.5471, 0.25], ["Zr", "4a", 0, 0, 0], ["Se", "4c", 0, 0.9302, 0.25], ["Se", "8f", 0, 0.3712, 0.5341]], "relaxed_in": "r²SCAN+rVV10", "starting_structure": "a calculated one, made by putting other elements into a structure from the Materials Project or the Crystallography Open Database and relaxing it with the learned potential PET-OMat"}, "values": {"r²SCAN_gap_without_the_coupling_eV": 0.67, "r²SCAN_gap_with_the_coupling_eV": 0.63, "valence_top_at": "Γ", "conduction_bottom_at": "Γ", "valence_spin_splitting_meV": 0, "valence_spin_splitting_coefficient_α_eV_Å": 0, "conduction_spin_splitting_meV": 0, "conduction_spin_splitting_coefficient_α_eV_Å": 0}, "ground_state": {"method": "r²SCAN+rVV10", "program": "dft", "energy_above_hull_meV_per_atom": 39, "magnetic_order": "none"}, "notes_on_the_results": {"notes": ["Without the coupling, neither edge is a threefold level that lies clear of the other bands, so no split-off energy is given.", "The remaining notes are on the crystal's structure and ground state.", "The crystal lies 39 meV per atom above another structure of this formula, one from Alexandria in space group P2_1/m."]}, "run_times": {"this_property": ["r²SCAN single point, 2 runs (12 atoms): 11 s (48 k-points) and 18 s (144 k-points) on 4 vCPUs.", "r²SCAN single point with band energies (12 atoms, 96 k-points, bands at 99 k-points): 10 s on 16 vCPUs (AMD EPYC).", "r²SCAN single point with band energies (12 atoms, 96 k-points, bands at 4 k-points): 12 s on 4 vCPUs (AMD EPYC).", "r²SCAN+SOC single point with band energies (12 atoms, 81 k-points, with a search for the band edges over many further k-points): 13 s on 16 vCPUs (AMD EPYC).", "Together these used 8.9 vCPU-minutes."]}}